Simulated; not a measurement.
{"series": "Selective deposition: each precursor on Cu₂O(100) with 5.6 bridging OH per nm² (a model of copper's native oxide)", "what_changes": "the precursor", "about": "These values are gathered from the members' own records, and the series may have further members that aren't given here. A pair of members is compared in the methods that have both. The methods disagree on it if two put it in opposite orders, each by more than any stated margin, and it's otherwise too close to tell if one is within that margin. Signs are counted likewise. A percentage is null where the mean size is within the margin. Agreement between methods doesn't show that they're right.", "quantities": [{"quantity": "the whole molecule's adsorption energy, in eV", "methods_and_checks": ["Plane-wave PAW DFT on slabs in the DFT code. Learned potentials proposed the structures, r²SCAN+rVV10 converged them, and any other method is a single point on those. Energies have no zero-point terms. The fastest of the searched reactions is taken for each member, by transition-state theory at 250 °C and 10 Pa, so its sort can change along the series. No rate can exceed the gas's collisions with a site. A star marks what is bound to the surface, and an amorphous face is one small patch, whose sites may not be typical. A product can fall back until its by-product leaves, or until a further step uses it up, which is assumed to take a second. An H atom that splits off an arriving molecule on a metal is assumed not to return. This method's transition states missed our check against measurements: r²SCAN+rVV10 put 18 of 19, mostly of small molecules on silicon and metals, lower against the gas than experiments do, and was off by 0.38 eV on average (76% of their mean size, or 3.7 decades in a rate at 250 °C), and rev-vdW-DF2 by 0.30 eV (59%). A second check judged r²SCAN+rVV10's mean errors by pass marks that we fixed beforehand. Its measurements are mostly of small molecules, and its desorptions mostly of weakly bound ones, near 200 K. The 55 free-energy barriers to desorption from metals were 22% off, mostly too high, which passes, but is no better than guessing one value for all (rev-vdW-DF2 was 30% off, mostly too low, and misses). Without Au and Ag r²SCAN+rVV10's error is 32%, which would miss. The 31 on bare oxides and graphite were 18% off, which passes (rev-vdW-DF2 was 29% off, and misses). The 20 prefactors of desorption were 1.5 decades off, mostly too high, which only just passes, but is no better than guessing one value for all. The 16 free-energy barriers to a first reaction on metals were 26% off, mostly too low, which misses (rev-vdW-DF2 was 26% off, mostly too low, and misses). The 14 free-energy barriers to a layer's decomposition on metals were 51% off, mostly too high, which misses, and is no better than guessing one value for all (rev-vdW-DF2 was 50% off, and misses). The worst was four times too high, in a perfect layer that left its fragments no free site, and 3 more layers gave no value. The 10 chances that a precursor reacts at a collision were 4.2 decades off, too high in 8, which misses, and is no better than guessing one value for all (rev-vdW-DF2 was 4.0 decades off, too high in 8, and misses). About half of those references are our estimates from the dose that saturates a face, whereas the calculation is for its best site. The 12 chances that H₂ or CH₄ reacts at a collision with a metal were 1.6 decades off, too high in 12, which passes (rev-vdW-DF2 was 1.0 decades off, too high in 10, and passes). The 43 full layers' densities were 27% off, which misses. On metals the outcome was right for 42 of 43 molecules that react on heating, and 18 of 27 that leave whole, which misses. Another 5 of its slowest cases hadn't ended. No rate was checked for a precursor of Mo, Ru or Hf, on a native oxide, or for any precursor on a layer. These are calculated steps on ideal slabs, and no forecast of whether or where a film grows, even where the methods agree. A rule that we built on such steps called 22 of 50 published cases of selective deposition rightly (44%), where always saying “no selectivity” gets 25."], "members": [{"member": "AlMe₂(OiPr) [isopropoxodimethylaluminium]", "note": "The face has rearranged under the bound molecule, in that 1 of its Cu–O bonds parted. The binding includes that, and no barrier to it was searched for.", "r²SCAN+rVV10": -1.9, "rev-vdW-DF2": -1.49, "optB88-vdW": -1.73, "HSE06-D3(BJ)": -1.86}, {"member": "AlMe₃ [trimethylaluminium]", "r²SCAN+rVV10": -1.43, "rev-vdW-DF2": -1.15, "optB88-vdW": -1.31, "HSE06-D3(BJ)": -1.5}, {"member": "CoCp(CO)₂ [dicarbonyl(cyclopentadienyl)cobalt]", "note": "No result was reached for scission of its Co–C₅H₅ bond, which might be fast.", "r²SCAN+rVV10": -0.8, "rev-vdW-DF2": -0.66, "optB88-vdW": -0.83, "HSE06-D3(BJ)": -0.86}, {"member": "CoCp₂ [bis(cyclopentadienyl)cobalt]", "r²SCAN+rVV10": -0.79, "rev-vdW-DF2": -0.61, "optB88-vdW": -0.81, "HSE06-D3(BJ)": -0.83}, {"member": "Hf(MeCp)₂Me(OMe) [methoxo(methyl)bis(methylcyclopentadienyl)hafnium]", "r²SCAN+rVV10": -1.23, "rev-vdW-DF2": -0.93, "optB88-vdW": -1.24}, {"member": "Hf(NEtMe)₄ [tetrakis(ethylmethylamido)hafnium]", "r²SCAN+rVV10": -1.5, "rev-vdW-DF2": -1.11, "optB88-vdW": -1.51, "HSE06-D3(BJ)": -1.6}, {"member": "Hf(NO₃)₄ [tetrakis(nitrato)hafnium]", "r²SCAN+rVV10": -1.9, "rev-vdW-DF2": -1.43, "optB88-vdW": -1.72, "HSE06-D3(BJ)": -1.7}, {"member": "Hf(OiPr)₄ [tetraisopropoxohafnium]", "note": "The bound molecule comes within 2.5 Å of its periodic image, so its energy includes that contact. The face has rearranged under the bound molecule, in that 1 of its Cu–O bonds parted. The binding includes that, and no barrier to it was searched for.", "r²SCAN+rVV10": -1.95, "rev-vdW-DF2": -1.35, "optB88-vdW": -1.81, "HSE06-D3(BJ)": -1.74}, {"member": "Hf(OtBu)₄ [tetrakis(tert-butoxo)hafnium]", "note": "The bound molecule comes within 2.1 Å of its periodic image, so its energy includes that contact. The face has rearranged under the bound molecule, in that 1 of its Cu–O bonds parted. The binding includes that, and no barrier to it was searched for.", "r²SCAN+rVV10": -1.46, "rev-vdW-DF2": -0.86, "optB88-vdW": -1.46, "HSE06-D3(BJ)": -1.48}, {"member": "HfCl₄ [hafnium tetrachloride]", "r²SCAN+rVV10": -1.81, "rev-vdW-DF2": -1.35, "optB88-vdW": -1.54, "HSE06-D3(BJ)": -1.92}, {"member": "HfCp(NMe₂)₃ [(cyclopentadienyl)tris(dimethylamido)hafnium]", "r²SCAN+rVV10": -1.23, "rev-vdW-DF2": -0.96, "optB88-vdW": -1.26, "HSE06-D3(BJ)": -1.34}, {"member": "HfCp(OMe)₃ [(cyclopentadienyl)trimethoxohafnium]", "r²SCAN+rVV10": -1.38, "rev-vdW-DF2": -0.92, "optB88-vdW": -1.23, "HSE06-D3(BJ)": -1.32}, {"member": "HfCpCl₃ [trichloro(cyclopentadienyl)hafnium]", "note": "The face has rearranged under the bound molecule, in that 1 of its Cu–O bonds parted. The binding includes that, and no barrier to it was searched for.", "r²SCAN+rVV10": -1.49, "rev-vdW-DF2": -1.06, "optB88-vdW": -1.26, "HSE06-D3(BJ)": -1.59}, {"member": "HfCp₂Cl₂ [dichlorobis(cyclopentadienyl)hafnium]", "r²SCAN+rVV10": -1.28, "rev-vdW-DF2": -0.94, "optB88-vdW": -1.19, "HSE06-D3(BJ)": -1.45}, {"member": "HfCp₂Me₂ [bis(cyclopentadienyl)dimethylhafnium]", "r²SCAN+rVV10": -0.97, "rev-vdW-DF2": -0.75, "optB88-vdW": -0.99, "HSE06-D3(BJ)": -1.11}, {"member": "HfI₄ [hafnium tetraiodide]", "note": "The face has rearranged under the bound molecule, in that 1 of its Cu–O bonds parted. The binding includes that, and no barrier to it was searched for.", "r²SCAN+rVV10": -2.02, "rev-vdW-DF2": -1.57, "optB88-vdW": -1.76, "HSE06-D3(BJ)": -2.29}, {"member": "Mo(CO)₆ [hexacarbonylmolybdenum]", "r²SCAN+rVV10": -0.56, "rev-vdW-DF2": -0.4, "optB88-vdW": -0.58, "HSE06-D3(BJ)": -0.67}, {"member": "Mo(C₆H₆)₂ [bis(benzene)molybdenum]", "r²SCAN+rVV10": -0.98, "rev-vdW-DF2": -0.72, "optB88-vdW": -0.94, "HSE06-D3(BJ)": -1.05}, {"member": "Mo(MeCp)(CO)₂(NO) [dicarbonyl(methylcyclopentadienyl)(nitrosyl)molybdenum]", "note": "D3's coefficients for Mo switch near these structures, by a step of about 0.14 eV for each such atom, so HSE06-D3(BJ)'s values are less sure.", "r²SCAN+rVV10": -0.9, "rev-vdW-DF2": -0.72, "optB88-vdW": -0.94, "HSE06-D3(BJ)": -1.03}, {"member": "Mo(NMe₂)₄ [tetrakis(dimethylamido)molybdenum]", "r²SCAN+rVV10": -1.12, "rev-vdW-DF2": -0.88, "optB88-vdW": -1.16, "HSE06-D3(BJ)": -1.25}, {"member": "Mo(NtBu)₂(NMe₂)₂ [bis(tert-butylimido)bis(dimethylamido)molybdenum]", "r²SCAN+rVV10": -1.35, "rev-vdW-DF2": -1.03, "optB88-vdW": -1.39, "HSE06-D3(BJ)": -1.46}, {"member": "Mo(cht)(CO)₃ [tricarbonyl(cycloheptatriene)molybdenum]", "note": "The loss of its triene wasn't among the sorts that were searched, and might be faster than any that is given.", "r²SCAN+rVV10": -0.97, "rev-vdW-DF2": -0.77, "optB88-vdW": -0.99, "HSE06-D3(BJ)": -1.07}, {"member": "MoCp₂H₂ [bis(cyclopentadienyl)dihydridomolybdenum]", "r²SCAN+rVV10": -1.07, "rev-vdW-DF2": -0.86, "optB88-vdW": -1.06}, {"member": "MoF₆ [molybdenum hexafluoride]", "note": "In r²SCAN+rVV10 both the bound molecule and the face have gained spin, so an electron has probably moved between them, and the binding includes that. The bound molecule is an ion, with a Bader charge of -1.2 e and no bond to the face. D3's coefficients for Mo switch near these structures, by a step of about 0.09 eV for each such atom, so HSE06-D3(BJ)'s values are less sure.", "r²SCAN+rVV10": -1.92, "rev-vdW-DF2": -1.12, "HSE06-D3(BJ)": -1.41}, {"member": "MoOCl₄ [tetrachlorooxomolybdenum]", "note": "In r²SCAN+rVV10 both the bound molecule and the face have gained spin, so an electron has probably moved between them, and the binding includes that.", "r²SCAN+rVV10": -2.82, "rev-vdW-DF2": -2.07, "optB88-vdW": -2.34, "HSE06-D3(BJ)": -2.78}, {"member": "MoOF₄ [tetrafluorooxomolybdenum]", "note": "In r²SCAN+rVV10 both the bound molecule and the face have gained spin, so an electron has probably moved between them, and the binding includes that. D3's coefficients for Mo switch near these structures, by a step of about 0.10 eV for each such atom, so HSE06-D3(BJ)'s values are less sure.", "r²SCAN+rVV10": -1.78, "rev-vdW-DF2": -1.31, "optB88-vdW": -1.52, "HSE06-D3(BJ)": -1.51}, {"member": "MoO₂(acac)₂ [bis(acetylacetonato)dioxomolybdenum]", "note": "The bound molecule comes within 2.6 Å of its periodic image, so its energy includes that contact. D3's coefficients for Mo switch near these structures, by a step of about 0.13 eV for each such atom, so HSE06-D3(BJ)'s values are less sure.", "r²SCAN+rVV10": -1.7, "rev-vdW-DF2": -1.15, "optB88-vdW": -1.5, "HSE06-D3(BJ)": -1.34}, {"member": "MoO₂Br₂ [dibromodioxomolybdenum]", "note": "In r²SCAN+rVV10 both the bound molecule and the face have gained spin, so an electron has probably moved between them, and the binding includes that.", "r²SCAN+rVV10": -1.49, "rev-vdW-DF2": -0.9, "HSE06-D3(BJ)": -1.38}, {"member": "Ru(C₆H₆)(chd) [(benzene)(1,3-cyclohexadiene)ruthenium]", "r²SCAN+rVV10": -0.99, "rev-vdW-DF2": -0.74, "optB88-vdW": -0.97, "HSE06-D3(BJ)": -1.07}, {"member": "Ru(EtCp)(NC₄H₄) [(ethylcyclopentadienyl)(pyrrolyl)ruthenium]", "r²SCAN+rVV10": -1.17, "rev-vdW-DF2": -0.97, "optB88-vdW": -1.22, "HSE06-D3(BJ)": -1.28}, {"member": "Ru(EtCp)(dmpd) [(2,4-dimethylpentadienyl)(ethylcyclopentadienyl)ruthenium]", "note": "The bound molecule comes within 2.9 Å of its periodic image, so its energy includes that contact.", "rev-vdW-DF2": -0.9, "HSE06-D3(BJ)": -1.26}, {"member": "Ru(EtCp)₂ [bis(ethylcyclopentadienyl)ruthenium]", "r²SCAN+rVV10": -1.11, "rev-vdW-DF2": -0.87, "optB88-vdW": -1.17, "HSE06-D3(BJ)": -1.25}, {"member": "Ru(acac)₂(CO)₂ [bis(acetylacetonato)dicarbonylruthenium]", "note": "D3's coefficients for Ru switch near these structures, by a step of about 0.13 eV for each such atom, so HSE06-D3(BJ)'s values are less sure.", "r²SCAN+rVV10": -1.13, "rev-vdW-DF2": -0.86, "optB88-vdW": -1.15, "HSE06-D3(BJ)": -1.2}, {"member": "Ru(chd)(CO)₃ [tricarbonyl(1,3-cyclohexadiene)ruthenium]", "r²SCAN+rVV10": -0.78, "rev-vdW-DF2": -0.59, "optB88-vdW": -0.8, "HSE06-D3(BJ)": -0.87}, {"member": "Ru(cymene)(chd) [(1,3-cyclohexadiene)(p-cymene)ruthenium]", "note": "The bound molecule comes within 2.9 Å of its periodic image, so its energy includes that contact. ", "r²SCAN+rVV10": -1.3, "rev-vdW-DF2": -1.01, "optB88-vdW": -1.34, "HSE06-D3(BJ)": -1.43}, {"member": "Ru(dmpd)₂ [bis(2,4-dimethylpentadienyl)ruthenium]", "r²SCAN+rVV10": -1.02, "rev-vdW-DF2": -0.75, "optB88-vdW": -1.02, "HSE06-D3(BJ)": -1.12}, {"member": "RuCpEt(CO)₂ [dicarbonyl(cyclopentadienyl)(ethyl)ruthenium]", "note": "D3's coefficients for Ru switch near these structures, by a step of about 0.12 eV for each such atom, so HSE06-D3(BJ)'s values are less sure.", "r²SCAN+rVV10": -0.84, "rev-vdW-DF2": -0.65, "optB88-vdW": -0.86, "HSE06-D3(BJ)": -0.93}, {"member": "RuCp₂ [bis(cyclopentadienyl)ruthenium]", "r²SCAN+rVV10": -0.9, "rev-vdW-DF2": -0.66, "optB88-vdW": -0.86, "HSE06-D3(BJ)": -0.94}, {"member": "Ta(NMe₂)₅ [pentakis(dimethylamido)tantalum]", "r²SCAN+rVV10": -1.23, "rev-vdW-DF2": -0.85, "optB88-vdW": -1.22, "HSE06-D3(BJ)": -1.31}, {"member": "Ti(NMe₂)₄ [tetrakis(dimethylamido)titanium]", "r²SCAN+rVV10": -1.15, "rev-vdW-DF2": -0.9, "optB88-vdW": -1.19, "HSE06-D3(BJ)": -1.24}, {"member": "TiCl₄ [titanium tetrachloride]", "note": "The face has rearranged under the bound molecule, in that 1 of its Cu–O bonds parted. The binding includes that, and no barrier to it was searched for.", "r²SCAN+rVV10": -1.32, "rev-vdW-DF2": -0.93, "HSE06-D3(BJ)": -1.24}, {"member": "WCl₅ [tungsten pentachloride]", "note": "The face has rearranged under the bound molecule, in that 1 of its Cu–O bonds parted. The binding includes that, and no barrier to it was searched for. In r²SCAN+rVV10 both the bound molecule and the face have gained spin, so an electron has probably moved between them, and the binding includes that.", "r²SCAN+rVV10": -2.32, "rev-vdW-DF2": -1.54, "optB88-vdW": -1.76, "HSE06-D3(BJ)": -2.03}, {"member": "WF₆ [tungsten hexafluoride]", "r²SCAN+rVV10": -0.84, "rev-vdW-DF2": -0.45, "HSE06-D3(BJ)": -0.69}, {"member": "Zr(NMe₂)₄ [tetrakis(dimethylamido)zirconium]", "note": "The face has rearranged under the bound molecule, in that 2 of its Cu–O bonds parted. The binding includes that, and no barrier to it was searched for.", "r²SCAN+rVV10": -1.81, "rev-vdW-DF2": -1.17, "optB88-vdW": -1.54, "HSE06-D3(BJ)": -1.54}]}, {"quantity": "the energy of the fastest reaction's top, from the reactants, in eV", "methods_and_checks": ["Plane-wave PAW DFT on slabs in the DFT code. Learned potentials proposed the structures, r²SCAN+rVV10 converged them, and any other method is a single point on those. Energies have no zero-point terms. The fastest of the searched reactions is taken for each member, by transition-state theory at 250 °C and 10 Pa, so its sort can change along the series. No rate can exceed the gas's collisions with a site. A star marks what is bound to the surface, and an amorphous face is one small patch, whose sites may not be typical. A product can fall back until its by-product leaves, or until a further step uses it up, which is assumed to take a second. An H atom that splits off an arriving molecule on a metal is assumed not to return. This method's transition states missed our check against measurements: r²SCAN+rVV10 put 18 of 19, mostly of small molecules on silicon and metals, lower against the gas than experiments do, and was off by 0.38 eV on average (76% of their mean size, or 3.7 decades in a rate at 250 °C), and rev-vdW-DF2 by 0.30 eV (59%). A second check judged r²SCAN+rVV10's mean errors by pass marks that we fixed beforehand. Its measurements are mostly of small molecules, and its desorptions mostly of weakly bound ones, near 200 K. The 55 free-energy barriers to desorption from metals were 22% off, mostly too high, which passes, but is no better than guessing one value for all (rev-vdW-DF2 was 30% off, mostly too low, and misses). Without Au and Ag r²SCAN+rVV10's error is 32%, which would miss. The 31 on bare oxides and graphite were 18% off, which passes (rev-vdW-DF2 was 29% off, and misses). The 20 prefactors of desorption were 1.5 decades off, mostly too high, which only just passes, but is no better than guessing one value for all. The 16 free-energy barriers to a first reaction on metals were 26% off, mostly too low, which misses (rev-vdW-DF2 was 26% off, mostly too low, and misses). The 14 free-energy barriers to a layer's decomposition on metals were 51% off, mostly too high, which misses, and is no better than guessing one value for all (rev-vdW-DF2 was 50% off, and misses). The worst was four times too high, in a perfect layer that left its fragments no free site, and 3 more layers gave no value. The 10 chances that a precursor reacts at a collision were 4.2 decades off, too high in 8, which misses, and is no better than guessing one value for all (rev-vdW-DF2 was 4.0 decades off, too high in 8, and misses). About half of those references are our estimates from the dose that saturates a face, whereas the calculation is for its best site. The 12 chances that H₂ or CH₄ reacts at a collision with a metal were 1.6 decades off, too high in 12, which passes (rev-vdW-DF2 was 1.0 decades off, too high in 10, and passes). The 43 full layers' densities were 27% off, which misses. On metals the outcome was right for 42 of 43 molecules that react on heating, and 18 of 27 that leave whole, which misses. Another 5 of its slowest cases hadn't ended. No rate was checked for a precursor of Mo, Ru or Hf, on a native oxide, or for any precursor on a layer. These are calculated steps on ideal slabs, and no forecast of whether or where a film grows, even where the methods agree. A rule that we built on such steps called 22 of 50 published cases of selective deposition rightly (44%), where always saying “no selectivity” gets 25."], "members": [{"member": "AlMe₂(OiPr) [isopropoxodimethylaluminium]", "note": "O–H* + AlMe₂(OiPr) → O–AlMe₂* + iPrOH. In r²SCAN+rVV10 its products lie 0.47 eV above that top, which can matter more to its rate. The face has rearranged under the bound molecule, in that 1 of its Cu–O bonds parted. The binding includes that, and no barrier to it was searched for.", "r²SCAN+rVV10": -1.3, "rev-vdW-DF2": -1.0, "optB88-vdW": -1.2}, {"member": "AlMe₃ [trimethylaluminium]", "note": "O–H* + AlMe₃ → O–AlMe₂* + CH₄.", "r²SCAN+rVV10": -0.91, "rev-vdW-DF2": -0.7, "optB88-vdW": -0.83, "HSE06-D3(BJ)": -0.98}, {"member": "CoCp(CO)₂ [dicarbonyl(cyclopentadienyl)cobalt]", "note": "CoCp(CO)₂ → C₇H₄CoO₂* + H*, by C–H scission. Another reaction is quicker, but mostly turns back (CoCp(CO)₂ → Co(C₅H₅)(CO)* + CO). No result was reached for scission of its Co–C₅H₅ bond, which might be fast.", "r²SCAN+rVV10": 0.53, "rev-vdW-DF2": 0.69, "optB88-vdW": 0.55, "HSE06-D3(BJ)": 0.53}, {"member": "CoCp₂ [bis(cyclopentadienyl)cobalt]", "note": "O–H* + CoCp₂ → O–Co(C₅H₅)* + CpH. The total spin changes on its way, and that crossing wasn't calculated.", "r²SCAN+rVV10": 0.39, "rev-vdW-DF2": 0.68, "HSE06-D3(BJ)": 0.55}, {"member": "Hf(MeCp)₂Me(OMe) [methoxo(methyl)bis(methylcyclopentadienyl)hafnium]", "note": "O–H* + Hf(MeCp)₂Me(OMe) → O–Hf(MeCp)₂Me* + MeOH.", "rev-vdW-DF2": -0.23, "optB88-vdW": -0.53}, {"member": "Hf(NEtMe)₄ [tetrakis(ethylmethylamido)hafnium]", "note": "O–H* + Hf(NEtMe)₄ → O–Hf(NEtMe)₃* + HNEtMe. A path with no barrier was found."}, {"member": "Hf(NO₃)₄ [tetrakis(nitrato)hafnium]", "note": "O–H* + Hf(NO₃)₄ → O–Hf(NO₃)₃* + HNO₃. In r²SCAN+rVV10 its products lie 0.63 eV above that top, which can matter more to its rate.", "r²SCAN+rVV10": -1.35, "rev-vdW-DF2": -0.97, "optB88-vdW": -1.26, "HSE06-D3(BJ)": -1.17}, {"member": "Hf(OiPr)₄ [tetraisopropoxohafnium]", "note": "O–H* + Hf(OiPr)₄ → O–Hf(OiPr)₃* + iPrOH. In r²SCAN+rVV10 its products lie 0.47 eV above that top, which can matter more to its rate. The bound molecule comes within 2.5 Å of its periodic image, so its energy includes that contact. The face has rearranged under the bound molecule, in that 1 of its Cu–O bonds parted. The binding includes that, and no barrier to it was searched for.", "r²SCAN+rVV10": -1.63, "rev-vdW-DF2": -1.25, "optB88-vdW": -1.66, "HSE06-D3(BJ)": -1.72}, {"member": "Hf(OtBu)₄ [tetrakis(tert-butoxo)hafnium]", "note": "O–H* + Hf(OtBu)₄ → O–Hf(OtBu)₃* + tBuOH. The bound molecule comes within 2.1 Å of its periodic image, so its energy includes that contact. The face has rearranged under the bound molecule, in that 1 of its Cu–O bonds parted. The binding includes that, and no barrier to it was searched for.", "rev-vdW-DF2": -0.57, "optB88-vdW": -1.1, "HSE06-D3(BJ)": -1.13}, {"member": "HfCl₄ [hafnium tetrachloride]", "note": "O–H* + HfCl₄ → O–HfCl₃* + HCl.", "r²SCAN+rVV10": -0.92, "rev-vdW-DF2": -0.52, "optB88-vdW": -0.68, "HSE06-D3(BJ)": -0.92}, {"member": "HfCp(NMe₂)₃ [(cyclopentadienyl)tris(dimethylamido)hafnium]", "note": "O–H* + HfCp(NMe₂)₃ → O–Hf(C₅H₅)(NMe₂)₂* + HNMe₂.", "r²SCAN+rVV10": -1.06, "rev-vdW-DF2": -0.7, "optB88-vdW": -0.99, "HSE06-D3(BJ)": -1.07}, {"member": "HfCp(OMe)₃ [(cyclopentadienyl)trimethoxohafnium]", "note": "O–H* + HfCp(OMe)₃ → O–Hf(C₅H₅)(OMe)₂* + MeOH.", "r²SCAN+rVV10": -1.13, "rev-vdW-DF2": -0.76, "optB88-vdW": -1.02, "HSE06-D3(BJ)": -1.11}, {"member": "HfCpCl₃ [trichloro(cyclopentadienyl)hafnium]", "note": "O–H* + HfCpCl₃ → O–Hf(C₅H₅)Cl₂* + HCl. The face has rearranged under the bound molecule, in that 1 of its Cu–O bonds parted. The binding includes that, and no barrier to it was searched for.", "r²SCAN+rVV10": -0.74, "rev-vdW-DF2": -0.41, "HSE06-D3(BJ)": -0.88}, {"member": "HfCp₂Cl₂ [dichlorobis(cyclopentadienyl)hafnium]", "note": "O–H* + HfCp₂Cl₂ → O–Hf(C₅H₅)₂Cl* + HCl. In r²SCAN+rVV10 its products lie 0.27 eV above that top, which can matter more to its rate.", "rev-vdW-DF2": -0.32, "optB88-vdW": -0.57, "HSE06-D3(BJ)": -0.7}, {"member": "HfCp₂Me₂ [bis(cyclopentadienyl)dimethylhafnium]", "note": "O–H* + HfCp₂Me₂ → O–Hf(C₅H₅)₂Me* + CH₄.", "r²SCAN+rVV10": -0.61, "rev-vdW-DF2": -0.27, "optB88-vdW": -0.5, "HSE06-D3(BJ)": -0.61}, {"member": "HfI₄ [hafnium tetraiodide]", "note": "HfI₄ → HfI₃* + I*, with one of the face's OH pulled off it and onto the Hf in the product's settled form. Its top is the highest structure on the lowest way through all that DFT's search calculated, and may be no true saddle. The face has rearranged under the bound molecule, in that 1 of its Cu–O bonds parted. The binding includes that, and no barrier to it was searched for.", "r²SCAN+rVV10": -1.93, "rev-vdW-DF2": -1.51, "optB88-vdW": -1.7, "HSE06-D3(BJ)": -2.25}, {"member": "Mo(CO)₆ [hexacarbonylmolybdenum]", "note": "Mo(CO)₆ → Mo(CO)₅* + CO.", "r²SCAN+rVV10": 0.33, "rev-vdW-DF2": 0.7, "optB88-vdW": 0.47, "HSE06-D3(BJ)": 0.56}, {"member": "Mo(C₆H₆)₂ [bis(benzene)molybdenum]", "note": "Mo(C₆H₆)₂ → C₁₂H₁₁Mo* + H*, by C–H scission. Another reaction is quicker, but mostly turns back (O–H* + Mo(C₆H₆)₂ → O–Mo(C₆H₆)(C₆H₆·H)*). ", "r²SCAN+rVV10": 0.67, "rev-vdW-DF2": 0.81, "optB88-vdW": 0.71, "HSE06-D3(BJ)": 0.98}, {"member": "Mo(MeCp)(CO)₂(NO) [dicarbonyl(methylcyclopentadienyl)(nitrosyl)molybdenum]", "note": "O–H* + Mo(MeCp)(CO)₂(NO) → O–Mo(CO)₂(NO)* + MeCpH. In r²SCAN+rVV10 its products lie 0.29 eV above that top, which can matter more to its rate. D3's coefficients for Mo switch near these structures, by a step of about 0.14 eV for each such atom, so HSE06-D3(BJ)'s values are less sure.", "r²SCAN+rVV10": 0.24, "rev-vdW-DF2": 0.6, "optB88-vdW": 0.33}, {"member": "Mo(NMe₂)₄ [tetrakis(dimethylamido)molybdenum]", "note": "O–H* + Mo(NMe₂)₄ → O–Mo(NMe₂)₃* + HNMe₂.", "r²SCAN+rVV10": -0.79, "rev-vdW-DF2": -0.5, "optB88-vdW": -0.79, "HSE06-D3(BJ)": -0.72}, {"member": "Mo(NtBu)₂(NMe₂)₂ [bis(tert-butylimido)bis(dimethylamido)molybdenum]", "note": "O–H* + Mo(NtBu)₂(NMe₂)₂ → O–Mo(NtBu)₂(NMe₂)* + HNMe₂.", "r²SCAN+rVV10": -1.01, "rev-vdW-DF2": -0.62, "optB88-vdW": -0.97, "HSE06-D3(BJ)": -1.06}, {"member": "Mo(cht)(CO)₃ [tricarbonyl(cycloheptatriene)molybdenum]", "note": "Mo(cht)(CO)₃ → Mo(cht)(CO)₂* + CO. Another reaction is quicker, but mostly turns back (O–H* + Mo(cht)(CO)₃ → O–Mo(CO)₃(cht·H)*). The loss of its triene wasn't among the sorts that were searched, and might be faster than any that is given.", "r²SCAN+rVV10": 0.35, "rev-vdW-DF2": 0.74, "optB88-vdW": 0.48, "HSE06-D3(BJ)": 0.52}, {"member": "MoCp₂H₂ [bis(cyclopentadienyl)dihydridomolybdenum]", "note": "MoCp₂H₂ → MoH(C₅H₅)₂* + H*.", "r²SCAN+rVV10": 0.57, "rev-vdW-DF2": 0.84, "optB88-vdW": 0.65, "HSE06-D3(BJ)": 0.98}, {"member": "MoF₆ [molybdenum hexafluoride]", "note": "O–H* + MoF₆ → O–MoF₅* + HF. The total spin changes on its way, and that crossing wasn't calculated. In r²SCAN+rVV10 both the bound molecule and the face have gained spin, so an electron has probably moved between them, and the binding includes that. The bound molecule is an ion, with a Bader charge of -1.2 e and no bond to the face. D3's coefficients for Mo switch near these structures, by a step of about 0.09 eV for each such atom, so HSE06-D3(BJ)'s values are less sure.", "r²SCAN+rVV10": -1.12, "optB88-vdW": -0.68, "HSE06-D3(BJ)": -0.74}, {"member": "MoOCl₄ [tetrachlorooxomolybdenum]", "note": "O–H* + MoOCl₄ → O–MoOCl₃* + HCl. The total spin changes on its way, and that crossing wasn't calculated. In r²SCAN+rVV10 its products lie 0.25 eV above that top, which can matter more to its rate. In r²SCAN+rVV10 both the bound molecule and the face have gained spin, so an electron has probably moved between them, and the binding includes that.", "r²SCAN+rVV10": -2.22, "rev-vdW-DF2": -1.45, "optB88-vdW": -1.68, "HSE06-D3(BJ)": -2.06}, {"member": "MoOF₄ [tetrafluorooxomolybdenum]", "note": "O–H* + MoOF₄ → O–MoOF₃* + HF. Another proposed path, which might be lower, came to nothing in DFT. In r²SCAN+rVV10 both the bound molecule and the face have gained spin, so an electron has probably moved between them, and the binding includes that. D3's coefficients for Mo switch near these structures, by a step of about 0.10 eV for each such atom, so HSE06-D3(BJ)'s values are less sure.", "r²SCAN+rVV10": -1.14, "rev-vdW-DF2": -0.54, "optB88-vdW": -0.75, "HSE06-D3(BJ)": -0.86}, {"member": "MoO₂(acac)₂ [bis(acetylacetonato)dioxomolybdenum]", "note": "O–H* + MoO₂(acac)₂ → O–MoO₂(acac)* + Hacac. Another proposed path, which might be lower, came to nothing in DFT. One of its bonds parts where no saddle was located, so its saddle is that of another stage. The bound molecule comes within 2.6 Å of its periodic image, so its energy includes that contact. D3's coefficients for Mo switch near these structures, by a step of about 0.13 eV for each such atom, so HSE06-D3(BJ)'s values are less sure.", "r²SCAN+rVV10": -0.97, "rev-vdW-DF2": -0.56, "optB88-vdW": -0.95, "HSE06-D3(BJ)": -1.04}, {"member": "MoO₂Br₂ [dibromodioxomolybdenum]", "note": "O–H* + MoO₂Br₂ → O–MoO₂Br* + HBr. In r²SCAN+rVV10 both the bound molecule and the face have gained spin, so an electron has probably moved between them, and the binding includes that.", "rev-vdW-DF2": -0.28, "optB88-vdW": -0.44, "HSE06-D3(BJ)": -0.62}, {"member": "Ru(C₆H₆)(chd) [(benzene)(1,3-cyclohexadiene)ruthenium]", "note": "Ru(C₆H₆)(chd) → C₁₂H₁₃Ru* + H*, by C–H scission, and then H₂O leaves to the gas, taking the face's OH with it. Its by-product was taken away and the rest relaxed. A short scan of any bond that held it met nothing harder than the reaction itself, but no saddle was searched for, so the rate is an upper limit. ", "r²SCAN+rVV10": 0.59, "rev-vdW-DF2": 0.77, "optB88-vdW": 0.61, "HSE06-D3(BJ)": 0.62}, {"member": "Ru(EtCp)(NC₄H₄) [(ethylcyclopentadienyl)(pyrrolyl)ruthenium]", "note": "O–H* + Ru(EtCp)(NC₄H₄) → O–Ru(EtCp)* + pyrrole. A stretch of its way has no located saddle, and a higher one may lie there.", "r²SCAN+rVV10": 0.15, "rev-vdW-DF2": 0.41, "optB88-vdW": 0.16, "HSE06-D3(BJ)": 0.41}, {"member": "Ru(EtCp)(dmpd) [(2,4-dimethylpentadienyl)(ethylcyclopentadienyl)ruthenium]", "note": "O–H* + Ru(EtCp)(dmpd) → O–Ru(EtCp)* + Hdmpd. Its saddle is very loose, or another motion's. In r²SCAN+rVV10 its products lie 0.41 eV above that top, which can matter more to its rate. The bound molecule comes within 2.9 Å of its periodic image, so its energy includes that contact.", "r²SCAN+rVV10": 0.0, "rev-vdW-DF2": 0.34, "optB88-vdW": 0.04, "HSE06-D3(BJ)": 0.18}, {"member": "Ru(EtCp)₂ [bis(ethylcyclopentadienyl)ruthenium]", "note": "Ru(EtCp)₂ → C₁₄H₁₇Ru* + H*, by C–H scission, and then H₂O leaves to the gas, taking the face's OH with it. Its by-product was taken away and the rest relaxed. A short scan of any bond that held it met nothing harder than the reaction itself, but no saddle was searched for, so the rate is an upper limit.", "r²SCAN+rVV10": 0.51, "rev-vdW-DF2": 0.7, "optB88-vdW": 0.49, "HSE06-D3(BJ)": 0.45}, {"member": "Ru(acac)₂(CO)₂ [bis(acetylacetonato)dicarbonylruthenium]", "note": "O–H* + Ru(acac)₂(CO)₂ → O–Ru(acac)(CO)₂* + Hacac. Its saddle is DFT's version of a proposed path's top, and wasn't joined to the reactants and the product, so a higher one may lie on the way. In r²SCAN+rVV10 its products lie 0.44 eV above that top, which can matter more to its rate. D3's coefficients for Ru switch near these structures, by a step of about 0.13 eV for each such atom, so HSE06-D3(BJ)'s values are less sure.", "r²SCAN+rVV10": 0.06, "optB88-vdW": 0.01, "HSE06-D3(BJ)": -0.12}, {"member": "Ru(chd)(CO)₃ [tricarbonyl(1,3-cyclohexadiene)ruthenium]", "note": "Ru(chd)(CO)₃ → Ru(chd)(CO)₂* + CO. In r²SCAN+rVV10 its products lie 0.47 eV above that top, which can matter more to its rate.", "r²SCAN+rVV10": 0.26, "rev-vdW-DF2": 0.65, "HSE06-D3(BJ)": 0.66}, {"member": "Ru(cymene)(chd) [(1,3-cyclohexadiene)(p-cymene)ruthenium]", "note": "Ru(cymene)(chd) → C₁₆H₂₁Ru* + H*, by C–H scission, and then H₂O leaves to the gas, taking the face's OH with it. Its by-product was taken away and the rest relaxed. A short scan of any bond that held it met nothing harder than the reaction itself, but no saddle was searched for, so the rate is an upper limit. The bound molecule comes within 2.9 Å of its periodic image, so its energy includes that contact. ", "r²SCAN+rVV10": 0.26, "rev-vdW-DF2": 0.52, "optB88-vdW": 0.27, "HSE06-D3(BJ)": 0.29}, {"member": "Ru(dmpd)₂ [bis(2,4-dimethylpentadienyl)ruthenium]", "note": "O–H* + Ru(dmpd)₂ → O–Ru(dmpd)* + Hdmpd. Its saddle is very loose, or another motion's. In r²SCAN+rVV10 its products lie 0.43 eV above that top, which can matter more to its rate.", "r²SCAN+rVV10": 0.09, "rev-vdW-DF2": 0.4, "optB88-vdW": 0.05, "HSE06-D3(BJ)": 0.15}, {"member": "RuCpEt(CO)₂ [dicarbonyl(cyclopentadienyl)(ethyl)ruthenium]", "note": "O–H* + RuCpEt(CO)₂ → O–RuEt(CO)₂* + CpH. A stretch of its way has no located saddle, and a higher one may lie there. In r²SCAN+rVV10 its products lie 0.33 eV above that top, which can matter more to its rate. D3's coefficients for Ru switch near these structures, by a step of about 0.12 eV for each such atom, so HSE06-D3(BJ)'s values are less sure.", "r²SCAN+rVV10": 0.47, "rev-vdW-DF2": 0.8, "optB88-vdW": 0.55, "HSE06-D3(BJ)": 0.79}, {"member": "RuCp₂ [bis(cyclopentadienyl)ruthenium]", "note": "RuCp₂ → C₁₀H₉Ru* + H*, by C–H scission, and then H₂O leaves to the gas, taking the face's OH with it. Its by-product was taken away and the rest relaxed. A short scan of any bond that held it met nothing harder than the reaction itself, but no saddle was searched for, so the rate is an upper limit.", "rev-vdW-DF2": 0.82, "optB88-vdW": 0.72, "HSE06-D3(BJ)": 0.72}, {"member": "Ta(NMe₂)₅ [pentakis(dimethylamido)tantalum]", "note": "O–H* + Ta(NMe₂)₅ → O–Ta(NMe₂)₄* + HNMe₂.", "r²SCAN+rVV10": -0.97, "rev-vdW-DF2": -0.5, "optB88-vdW": -0.87, "HSE06-D3(BJ)": -0.95}, {"member": "Ti(NMe₂)₄ [tetrakis(dimethylamido)titanium]", "note": "O–H* + Ti(NMe₂)₄ → O–Ti(NMe₂)₃* + HNMe₂.", "r²SCAN+rVV10": -0.98, "rev-vdW-DF2": -0.65, "optB88-vdW": -0.94, "HSE06-D3(BJ)": -0.96}, {"member": "TiCl₄ [titanium tetrachloride]", "note": "O–H* + TiCl₄ → O–TiCl₃* + HCl. Bonds other than its own changed too, and the energies include that. The face has rearranged under the bound molecule, in that 1 of its Cu–O bonds parted. The binding includes that, and no barrier to it was searched for.", "r²SCAN+rVV10": -0.75, "rev-vdW-DF2": -0.41, "optB88-vdW": -0.58, "HSE06-D3(BJ)": -0.72}, {"member": "WCl₅ [tungsten pentachloride]", "note": "O–H* + WCl₅ → O–WCl₄* + HCl. The face has rearranged under the bound molecule, in that 1 of its Cu–O bonds parted. The binding includes that, and no barrier to it was searched for. In r²SCAN+rVV10 both the bound molecule and the face have gained spin, so an electron has probably moved between them, and the binding includes that.", "r²SCAN+rVV10": -1.64, "rev-vdW-DF2": -1.15, "HSE06-D3(BJ)": -1.45}, {"member": "WF₆ [tungsten hexafluoride]", "note": "O–H* + WF₆ → O–WF₅* + HF.", "r²SCAN+rVV10": -0.2, "rev-vdW-DF2": 0.13, "optB88-vdW": 0.0, "HSE06-D3(BJ)": 0.08}, {"member": "Zr(NMe₂)₄ [tetrakis(dimethylamido)zirconium]", "note": "O–H* + Zr(NMe₂)₄ → O–Zr(NMe₂)₃* + HNMe₂. A path with no barrier was found. Its path starts from a shallow minimum 0.35 eV above the bound molecule in r²SCAN+rVV10, so a molecule that has settled needs at least that much. The face has rearranged under the bound molecule, in that 2 of its Cu–O bonds parted. The binding includes that, and no barrier to it was searched for."}]}, {"quantity": "the fastest reaction's barrier from the bound molecule, in eV"}, {"quantity": "the fastest reaction's effective free-energy barrier G at 250 °C and 10 Pa, in eV, such that its rate for a site is (kT/h) exp(−G/kT)"}]}